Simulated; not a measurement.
{"formula": "CdSnO3", "space_group": "R-3", "property": "Seebeck coefficient against doping and temperature", "of": {"carriers": "electrons"}, "method": {"name": "Boltzmann equation at a constant relaxation time, on HSE06's bands with spin–orbit coupling, as our own script fitted them to its levels and r²SCAN's", "program": "The DFT code and BoltzTraP2 26.3.1", "known_error": "In our only tests with gaps over 1 eV in r²SCAN, on three oxides and TiCoSb, whose gaps reach 2.2 eV, it fell short of all 14 measured coefficients, typically by a third."}, "notes": ["BoltzTraP2 interpolated the bands from 277 k-points that symmetry leaves distinct, and misses further points near the edges by about 2 meV.", "Each mass is that of one parabolic band with as many electrons and the same conductivity or Seebeck coefficient.", "The values without an axis are for grains of all orientations side by side.", "While one sign of carrier conducts, the coefficient depends on how the relaxation time changes with energy, and not on its length. The second set of values has scattering in proportion to the density of states, which in doped crystals missed measurements by more, nearly always falling short, and sometimes had the wrong sign.", "The highest power factor is sought among the dopings of 10¹⁷ to 10²¹ per cm³ that give the coefficient the carriers' own sign, and leave the Fermi level within 0.5 eV of the gap.", "Doping only moves the Fermi level in the static crystal's bands, which is crude at 10²¹ per cm³. Phonon drag and polarons are left out, and whether the crystal can be so doped or so heated isn't calculated.", "The remaining notes are on the crystal's structure and ground state.", "The gap of an oxide of Zn, Cd, In or tetravalent Sn in r²SCAN is often half the real one."], "caution": "Some of these results are doubtful; see the notes after them.", "structure": {"cell": {"a": 5.476, "c": 15.021}, "sites": [["Cd", "6c", 0, 0, 0.1343], ["Sn", "6c", 0, 0, 0.3458], ["O", "18f", 0.0202, 0.3847, 0.9235]], "relaxed_in": "r²SCAN", "starting_structure": "a calculated one from the Materials Project"}, "values": {"net_doping_per_cm3": [1e+18, 1e+19, 1e+20, 1e+21], "seebeck_coefficient_microvolt_per_K": {"300 K": [-303, -127, -33, null], "600 K": [-392, -203, -65, null], "900 K": [-446, -252, -94, null]}, "seebeck_coefficient_with_scattering_by_density_of_states_microvolt_per_K": {"300 K": [-254, -92, -18, null], "600 K": [-343, -158, -37, null], "900 K": [-394, -204, -57, null]}, "seebeck_coefficient_by_axis_microvolt_per_K": {"a": {"300 K": [-303, -127, -33, null], "600 K": [-392, -203, -65, null], "900 K": [-446, -253, -94, null]}, "c": {"300 K": [-302, -127, -33, null], "600 K": [-392, -202, -64, null], "900 K": [-445, -252, -93, null]}}, "conductivity_over_relaxation_time_1e18_per_ohm_m_s": {"300 K": [0.12, 1.2, 11, null], "600 K": [0.12, 1.2, 11, null], "900 K": [0.12, 1.1, 10, null]}, "conductivity_over_relaxation_time_by_axis_1e18_per_ohm_m_s": {"a": {"300 K": [0.12, 1.2, 11, null], "600 K": [0.12, 1.2, 11, null], "900 K": [0.12, 1.2, 11, null]}, "c": {"300 K": [0.12, 1.2, 10, null], "600 K": [0.12, 1.1, 10, null], "900 K": [0.11, 1.1, 10, null]}}, "fermi_level_above_the_conduction_band_bottom_eV": {"300 K": [-0.02, 0.06, 0.32, null], "600 K": [-0.1, 0.04, 0.32, null], "900 K": [-0.21, -0.01, 0.3, null]}, "conductivity_mass_in_electron_masses": {"300 K": [0.23, 0.23, 0.26, null], "600 K": [0.24, 0.24, 0.26, null], "900 K": [0.24, 0.25, 0.27, null]}, "seebeck_mass_in_electron_masses": {"300 K": [0.22, 0.23, 0.24, null], "600 K": [0.23, 0.23, 0.24, null], "900 K": [0.23, 0.23, 0.24, null]}, "highest_power_factor_over_relaxation_time_1e10_W_per_m_K2_s": {"300 K": 2.0, "600 K": 5.4, "900 K": 9.8}, "doping_at_that_power_factor_per_cm3": {"300 K": 1e+19, "600 K": 3e+19, "900 K": 5e+19}, "seebeck_coefficient_at_that_power_factor_microvolt_per_K": {"300 K": -130, "600 K": -132, "900 K": -134}, "gap_of_these_bands_eV": 2.79}, "ground_state": {"method": "r²SCAN", "program": "dft", "energy_above_hull_meV_per_atom": 1, "magnetic_order": "none"}, "notes_on_the_results": {"notes": ["The bands are r²SCAN's, corrected by a fit to HSE06's own levels at 44 k-points. Near the edges the fit misses a point that is left out of it by about 5 meV, on average.", "The bands have a gap of 2.79 eV, against a gap of 1.80 eV in r²SCAN with spin–orbit coupling.", "Within 0.3 eV of their bottom, the conduction bands have minima at Γ (one valley).", "A null Seebeck coefficient at one doping is where the Fermi level would lie over 0.5 eV beyond the gap, which wasn't calculated."]}, "run_times": {"this_property": ["r²SCAN+SOC single point with band energies, 6 runs (10 atoms, 81 k-points): from 6 s (bands at 6 k-points) to 20 s (bands at 100 k-points) on 16 vCPUs (AMD EPYC), summing to 74 s.", "Gaussian-process model of a hybrid's correction to the bands, 3 runs: 2 s each on 4 vCPUs (AMD EPYC), summing to 6 s.", "HSE06+SOC single point with band energies, 2 runs (10 atoms, 3×3×3 k-mesh, light settings): 79 s (bands at 21 k-points) and 79 s (bands at 17 k-points) on 16 vCPUs (AMD EPYC).", "BoltzTraP2, band interpolation and Boltzmann transport (10 atoms, 10 bands, 277 irreducible k-points): 9 s on 4 vCPUs (AMD EPYC).", "BoltzTraP2, band interpolation and search for valleys (10 atoms, 10 bands, 277 irreducible k-points): 4 s on 4 vCPUs (AMD EPYC).", "Together these used 63 vCPU-minutes."]}}